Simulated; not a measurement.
{"formula": "YbRh2", "space_group": "Fd-3m", "property": "orbital make-up of the electronic states", "method": {"name": "r²SCAN, with Löwdin's projections of the states", "program": "our DFT code", "known_error": "In our tests on 61 crystals, our DFT code and VASP agreed within 0.05 eV on a centre and 1 point on a share nine times in ten, but another choice of orbitals often changes a share by 10 to 60% of itself, and typically moves a centre by 0.1 eV, or by 0.3 for an early metal's d and 0.7 for a metal's p."}, "notes": ["Our DFT code projects the states on free atoms' orbitals, made orthogonal by Löwdin's method, and our own script averages over energy, so counts and shares are approximate.", "A shell's centre is the mean energy of the middle 80% of its filled states, over all its element's atoms, and its marks are the means around their 10% and 90% points. Its count includes its share of the bonds, so a formally empty shell has one too.", "Energies are from the Fermi level, and states are counted down to −12 eV, or −17 for Yb 5d. A shell may have gaps between its marks, so its centre is a mean and needn't be a level. Weight in a distant band can pull a mark far out, and the centre too.", "Densities of states are of both spins, and are converged to about 5%, except beside narrow peaks and in dips. Those at the Fermi level are averaged over about 0.1 eV, so beside a steep edge they take in its tail.", "The rest of the states lies in shells that aren't named, such as most elements' outer s, or in no orbital, as between the atoms. Most metals' empty p shells aren't projected on, so their neighbours' counts and shares take in part of that weight.", "The d shell of Yb is wide enough to take in part of the neighbours' states, so its weight in the filled states and at the Fermi level can be too high.", "These states are calculated without spin–orbit coupling, which would split Yb 4f.", "The remaining notes are on the crystal's structure and ground state.", "r²SCAN binds trivalent Yb too weakly, by about 0.6 eV for each Yb atom beyond its usual error, and divalent YbCl₂ by 0.4, in our tests against measurement. It also puts Yb's filled 4f levels too high, which narrows the gap of a compound of divalent Yb or closes it.", "r²SCAN can give a metal moments that are too large, or that the real one lacks, and can choose the wrong order."], "values": {"filled_shells": {"Yb 5d": {"electrons_per_atom": 1.9, "centre_eV": -2.57, "lower_mark_eV": -4.4, "upper_mark_eV": -0.8}, "Yb 4f": {"electrons_per_atom": 13.5, "centre_eV": -0.95, "lower_mark_eV": -1.5, "upper_mark_eV": -0.4}, "Rh 4d": {"electrons_per_atom": 8.3, "centre_eV": -2.43, "lower_mark_eV": -4.3, "upper_mark_eV": -0.5}}, "states_at_the_fermi_level_per_eV_per_atom": 2.0, "mean_states_per_eV_per_atom_in_ranges_from_the_fermi_level": {"−1.5 to 0 eV": 4.03, "−0.3 to 0 eV": 1.7, "0 to 0.3 eV": 1.01, "0 to 1.5 eV": 0.67}, "shares_at_the_fermi_level_percent": {"Yb 4f": 63, "Rh 4d": 31, "Yb 5d": 3, "the rest": 2}, "states_at_the_fermi_level_per_eV_per_atom_of_its_element": {"Yb 5d": 0.2, "Yb 4f": 3.81, "Rh 4d": 0.93}}, "structure": {"origin_choice": 2, "cell": {"a": 7.462}, "sites": [["Yb", "8a", 0.125, 0.125, 0.125], ["Rh", "16d", 0.5, 0.5, 0.5]], "relaxed_in": "r²SCAN", "starting_structure": "a measured one from the Crystallography Open Database"}, "ground_state": {"method": "r²SCAN", "program": "our DFT code", "energy_above_hull_meV_per_atom": 0, "magnetic_order": "antiferromagnetic"}, "repeats": [{"of": "the analysis of the shells", "report": ["Our own script projected VASP's r²SCAN states of our DFT code's structure on free atoms' orbitals, made orthogonal by Löwdin's method, so counts and shares are approximate.", "Filled states per atom, of the shells that this analysis covers, with their centre, and in brackets their mean energies around the 10% and the 90% mark: Yb 5d, 1.9 electrons at −2.49 eV (−4.30 to −0.71); Yb 4f, 13.6 electrons at −0.64 eV (−1.10 to −0.19); Rh 4d, 8.2 electrons at −2.41 eV (−4.28 to −0.50).", "Energies are from the Fermi level, and states are counted down to −12 eV, or −17 for Yb 5d. A shell may have gaps between its marks, and a little weight in a distant band can pull either one far out. The d shell of Yb is wide enough to take in part of its neighbours' states, so its count can be too high."]}, {"of": "the analysis of the Fermi level", "report": ["Our own script projected VASP's r²SCAN states of our DFT code's structure on free atoms' orbitals, made orthogonal by Löwdin's method, so counts and shares are approximate.", "States at the Fermi level, per eV and per atom of each element: Yb 5d 0.187, Yb 4f 4.717 and Rh 4d 0.964. So the states there are 3% Yb 5d, 68% Yb 4f, 28% Rh 4d and 2% in other orbitals.", "All the states, of both spins, per eV and atom: 2.320 at the Fermi level. Below it they average 3.125 over 0.3 eV and 4.273 over 1.5 eV, and above it 0.959 and 0.654.", "Within 1.5 eV of the Fermi level, and averaged over about 0.1 eV, that density is highest (7.37) at −0.75 eV, and stays above half of that from −1.03 to −0.28 eV. It is lowest (0.43) at +1.35 eV."]}], "notes_on_the_results": {"notes": ["Within 1.5 eV of the Fermi level the density of states, per eV and atom and averaged over about 0.1 eV, is highest (10.20) at −1.05 eV. It stays above half of that from −1.23 to −0.88 eV. Within 1.5 eV of the Fermi level it is lowest (0.44) at +1.30 eV."]}, "run_times": {"this_property": ["Our DFT code, r²SCAN single point with density of states (12 atoms, 245 k-points, 1,521-point k-mesh for the density of states, spin-polarised): 2.8 min on 16 vCPUs (AMD EPYC)."]}}